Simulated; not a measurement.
{"formula": "HfPt2Zn", "space_group": "Pmmn", "property": "plasma frequency and Fermi velocity", "method": {"name": "r²SCAN", "program": "The DFT code and BoltzTraP2 26.3.1", "known_error": "In our tests on 28 metals, its plasma frequencies missed the measured ones by 13% in the median and were mostly too high, most of all in the magnets Fe and FeSn, at 1.7 and 2.6 times the measured."}, "notes": ["BoltzTraP2 interpolated the bands from 280 irreducible k-points. The sums over the Fermi surface are at 300 K, without spin–orbit coupling. The plasma frequency is Drude's, unscreened. All electrons are taken to have one mean free path λ, which isn't calculated. Correlations that make electrons heavier are left out."], "structure": {"origin_choice": 2, "cell": {"a": 4.668, "b": 5.672, "c": 4.822}, "sites": [["Hf", "2a", 0.25, 0.25, 0.1706], ["Pt", "4e", 0.25, 0.5004, 0.6859], ["Zn", "2b", 0.25, 0.75, 0.2013]], "relaxed_in": "r²SCAN", "starting_structure": "a calculated one from the Open Quantum Materials Database"}, "values": {"plasma_frequency_eV": 4.82, "rms_fermi_velocity_1e5_m_per_s": 6.86, "resistivity_times_mean_free_path_1e-16_ohm_m2": 15.3, "lowest_plasma_frequency_eV": 3.73, "highest_plasma_frequency_eV": 5.85, "resistivity_times_mean_free_path_along_best_axis_1e-16_ohm_m2": 10.7, "resistivity_times_mean_free_path_along_worst_axis_1e-16_ohm_m2": 23.1}, "ground_state": {"method": "r²SCAN", "program": "dft", "energy_above_hull_meV_per_atom": 0, "magnetic_order": "none"}, "notes_on_the_results": {"notes": ["The plasma frequency is 5.85 eV along a, 4.63 along c and 3.73 along b, with a root mean square of 4.82. On their own k-mesh, these sums have 0.30 states per eV and atom at the Fermi level.", "The resistivity times λ is 10.7 × 10⁻¹⁶ Ω m² along a, 17.0 along c and 23.1 along b, with a harmonic mean of 15.3."]}, "run_times": {"this_property": ["r²SCAN single point with band energies (8 atoms, 360 k-points, bands at 108 k-points): 23 s on 4 vCPUs (AMD EPYC).", "r²SCAN single point with band energies, 2 runs (8 atoms, 360 k-points): 10 s (bands at 280 k-points) and 10 s (bands at 320 k-points) on 16 vCPUs (AMD EPYC).", "BoltzTraP2, band interpolation and Boltzmann transport, 2 runs (8 atoms): 4 s (4 bands, 108 irreducible k-points) and 5 s (5 bands, 280 irreducible k-points) on 4 vCPUs (AMD EPYC).", "Together these used 7.5 vCPU-minutes."]}}